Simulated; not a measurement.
{"formula": "BaScF5", "space_group": "Immm", "property": "band gap under pressure", "method": {"name": "r²SCAN, from cells of slightly less and more volume with the shape and atoms relaxed, at 0 K", "program": "dft", "known_error": "In our tests of r²SCAN on nine mostly stiff crystals without moments, the gap's dE/d ln V was on average 1.0 eV from the measured one and its dE/dP 7 meV per GPa, though a soft crystal's error per GPa can be many times that."}, "notes": ["The remaining notes are on the crystal's structure and ground state.", "The gap of a halide in r²SCAN is typically 25 to 35% too narrow, by our tests."], "caution": "Some of these results are doubtful; see the notes after them.", "structure": {"cell": {"a": 4.168, "b": 7.228, "c": 9.025}, "sites": [["Ba", "2a", 0, 0, 0], ["Sc", "2c", 0.5, 0.5, 0], ["F", "2d", 0.5, 0, 0.5], ["F", "4h", 0, 0.2807, 0.5], ["F", "4i", 0, 0, 0.2812]], "relaxed_in": "r²SCAN", "starting_structure": "a calculated one from the Alexandria database"}, "values": {"gap_slope_with_pressure_meV_per_GPa": null, "gap_slope_with_log_volume_eV": null, "least_direct_gap_slope_with_log_volume_eV": null, "hydrostatic_bulk_modulus_GPa": 58.7}, "ground_state": {"method": "r²SCAN", "program": "dft", "energy_above_hull_meV_per_atom": 84, "band_gap_eV": 7.22, "magnetic_order": "none"}, "notes_on_the_results": {"notes": ["With 2% less and more volume (steps of 0.02 in ln V), and the shape and atoms relaxed, the pressure changes by +1.22 and −1.12 GPa, which is a bulk modulus of 58.7 GPa. Each 1% of volume changes a by 0.18%, b by 0.54% and c by 0.28%.", "The r²SCAN gap changes by +54 meV when squeezed and by −71 meV when stretched. Those make no single slope. The squeezed side alone gives a dE/d ln V of −2.70 eV and the stretched side −3.57, and neither counts as a result.", "The least direct gap changes by +19 meV when squeezed and by −67 meV when stretched. Those make no single slope. The squeezed side alone gives a dE/d ln V of −0.95 eV and the stretched side −3.37, and neither counts as a result.", "The remaining notes are on the crystal's structure and ground state.", "Another structure of this formula, one built by analogy with a form of BaYF₅, in space group C2/c, lies 52 meV per atom below the crystal."]}, "run_times": {"this_property": ["r²SCAN relaxation in a fixed cell, 8 runs (7 atoms, 288 k-points): from 4 s (2 steps) to 11 s (3 steps) on 16 vCPUs, summing to 54 s.", "r²SCAN single point with band energies, 3 runs (7 atoms): from 7 s (80 k-points, bands at 47 k-points) to 8 s (80 k-points, bands at 50 k-points) on 4 vCPUs (Intel Xeon), summing to 22 s.", "Together these used 16 vCPU-minutes."]}}